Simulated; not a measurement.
{"formula": "GeSb2Te4", "space_group": "R-3m", "property": "a calculation that gave no result", "of": {"calculation": "a search for hops corrected by DFT", "settings": {"ion": "Te", "by": "vacancy", "directions": 3}}, "method": {"name": "a search for hops corrected by DFT, for the crystal as relaxed in r²SCAN+rVV10", "program": "UPET 0.3.1, and the DFT code"}, "notes": ["The remaining notes are on the crystal's structure and ground state.", "Without spin–orbit coupling, a narrow gap in r²SCAN+rVV10 of a compound of Sb, Te, Hg or Tl can be too wide as well as too narrow.", "With spin–orbit coupling a gap in r²SCAN+rVV10 is usually too narrow, so it needn't be nearer the real one than the gap without."], "structure": {"cell": {"a": 4.26, "c": 41.376}, "sites": [["Ge", "3a", 0, 0, 0], ["Sb", "6c", 0, 0, 0.4224], ["Te", "6c", 0, 0, 0.1302], ["Te", "6c", 0, 0, 0.2928]], "relaxed_in": "r²SCAN+rVV10", "starting_structure": "a calculated one from the Alexandria database"}, "ground_state": {"method": "r²SCAN+rVV10", "program": "dft", "energy_above_hull_meV_per_atom": 8, "magnetic_order": "none"}, "notes_on_the_results": {"notes": ["No barrier is given for Te by vacancies in all three directions, since one candidate hop's saddle wasn't reached or wasn't sought, and the learned potential's rough energy halfway along it leaves open that this hop gives a lower path. The search ran in the learned potential PET-OMat, in a supercell of 112 atoms that repeats every 16.9 Å, with the crystal's lattice held. The vacancy is made by removing Te²⁻, against a uniform background charge. As the potential relaxes it in this supercell, without DFT, the vacancy is lowest at Te1. It is 0.41 eV higher at Te2. In r²SCAN+rVV10, Te1 is the lowest, and Te2 is 0.18 eV higher. Energies are counted from the vacancy's lowest form, and the potential's values, in the same supercell, are in brackets. Those come from structures that the potential relaxed and DFT didn't. The vacancy's hops calculated in r²SCAN+rVV10 are one from Te1 to Te2, of 4.45 Å, with its saddle at 2.00 eV (1.86); one from Te2 to Te2, of 4.16 Å, at 2.05 eV (1.82). The potential's own energies, on structures that it relaxed and DFT didn't, give 1.86 eV in this supercell. Taken as they stand, DFT's give a path in all three directions at 2.05 eV. That figure fails a check, so it may be far off, and doesn't count as a value. The path also needs 1 other kind of hop, with a lower saddle, which only the potential calculated. Within one search, any second potential only recalculates the energies, with no atom moved, and its figures aren't given here."]}, "run_times": {"this_calculation": ["The learned potential PET-MAD, relaxations and nudged elastic bands for a vacancy's hops (111 atoms, at least 7 paths, minima and saddles relaxed again with 223 atoms): 23 min on 16 vCPUs (AMD EPYC).", "The learned potential PET-OMat, relaxations and nudged elastic bands for a vacancy's hops (111 atoms, at least 6 paths, minima and saddles relaxed again with 223 atoms): 9.0 min on 16 vCPUs (AMD EPYC).", "The learned potential PET-OMat, finite-difference Hessian to precondition DFT's steps, 4 runs (111 atoms): 89 to 94 s each on 4 vCPUs (AMD EPYC), summing to 6.0 min.", "r²SCAN+rVV10 single point, 18 runs (111 atoms, 1 k-point, charged cell): 59 s to 2.6 min each on 16 vCPUs, summing to 33 min.", "Together these used 18 vCPU-hours."]}}